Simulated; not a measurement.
{"material": "Ti₅Ge₃ on c-BN(001)", "family": "contacts to nitride semiconductors", "design": {"semiconductor": "c-BN", "face": "(001)", "contact": "Ti5Ge3"}, "name": "Ti₅Ge₃ on c-BN(001)", "semiconductor": "c-BN", "semiconductor_face": "(001)", "contact": "Ti5Ge3", "contact_structure": "Mn₅Si₃ type", "contact_space_group": "P6_3/mcm", "spin": "none, so any magnetic order is left out", "terminating_element": null, "segregated_element": null, "method": "Periodic cells of alternating semiconductor and contact, each with two interfaces and its own orientation of the contact, which takes the strain. The learned potential PET-MAD chose each cell's endings and arrangement. Our DFT code then relaxed all but the semiconductor's middle in r²SCAN (PAW, 480 eV). A barrier joins r²SCAN's Fermi level to the bulk's HSE06 band edges through the electrostatic potential in that middle, with spin–orbit coupling in the valence edge. It and the interface energy are means of the cell's two interfaces. The interface energy is against the bulk semiconductor and the strained contact, whose strain energy is the learned potential's, at the chemical potentials given, which are in the middle of any range that is left free, and against the pure element for any added atoms. That with no reservoir has each cell at the potentials that favour it least, of those that the two crystals allow. A relaxation has settled once its forces are under 0.12 eV/Å and the next step promises under 0.03 eV, or once they are under 0.35 eV/Å and two steps have gained under 0.03 eV.", "check_against_measurements": {"summary": "This method failed its comparison with measurements on such contacts. Against published electron barriers of 13 contacts on GaN and AlN, it was 1.16 eV off (root mean square), though studies of n-type and p-type layers differ by more than that among themselves. Within one study, the difference between two contacts was 1.00 eV off, which is worse than the 0.42 eV of predicting none. AlGaN₂, BN, most compounds and interface energies are unchecked. That comparison came before the search was made to favour stoichiometric faces, and a rerun of most of its cases was still worse than predicting none. The calculated gaps of GaN and AlN are 3.15 and 5.61 eV, against a measured 3.43 (Liu et al., MRS Proceedings) and 6.02 (Physical Review B 82, 075208, 2010). So these values are this method's, and aren't known to be a real contact's.", "properties": {}}, "notes": ["with one cell, the barrier is that of the arrangement found, and another search could give a different one", "every interface is clean and at 0 K; the search lets the outer 3 to 4 Å of each crystal mix, which for a reactive metal can take up most or all of the contact, as that may be only 11 Å thick", "the search is short and can miss the lowest arrangement, and the barriers have no image lowering or band bending", "the k-mesh is shifted to leave out the zone's centre, so states at a band's very edge aren't sampled; a negative barrier means that the Fermi level lies in the band, and its size is rough", "VASP supplied the band edges' small steps from the k-mesh to the true extrema, and the spin–orbit shift", "in choosing the cells, any more or less N than a stoichiometric face has was priced at whichever end of the semiconductor's range of chemical potentials favours it least"], "electron_barrier_eV": 3.29, "hole_barrier_eV": 2.5, "hse06_band_gap_eV": 5.78, "interface_energy_J_per_m2": 2.84, "interface_energy_with_no_reservoir_J_per_m2": 3.81, "values_are": "means over the cells", "cells_without_a_result": 0, "barrier_standard_error_eV": 0.27, "barrier_standard_error_is": "from the 0.27 eV by which such a contact's cells usually scatter", "chemical_potentials_against_the_elements_eV": {"B": -1.32, "N": -1.32, "Ti": -0.61, "Ge": -1.01}, "cells": [{"contact_face": "(10-10)", "contact_strains_percent": [1.6, -1.7], "area_angstrom2": 39.2, "formula": "B55Ge16N58Ti28", "electron_barrier_eV": 3.29, "hole_barrier_eV": 2.5, "interface_energy_J_per_m2": 2.84, "rough_electron_barriers_at_the_semiconductors_upper_and_lower_faces_from_the_field_in_its_middle_eV": [3.03, 3.54], "k_mesh": [6, 4, 1], "largest_force_eV_per_angstrom": 0.245, "relaxation_settled": true, "thickest_mixed_layer_angstrom": 0.0, "contact_atoms": 44, "contact_atoms_over_3.6_angstrom_from_the_semiconductors": 32, "structure_from_the_learned_potential": {"lattice_angstrom": [[5.11, 0.0, 0.0], [0.0, 7.665, 0.0], [1.373, -0.106, 35.206]], "species": ["Ti", "Ti", "Ti", "Ti", "Ge", "Ge", "Ge", "Ge", "Ti", "Ti", "Ti", "Ti", "N", "N", "N", "N", "N", "B", "B", "B", "B", "B", "B", "N", "N", "N", "N", "N", "N", "B", "B", "B", "B", "B", "B", "N", "N", "N", "N", "N", "N", "B", "B", "B", "B", "B", "B", "N", "N", "N", "N", "N", "N", "B", "B", "B", "B", "B", "B", "N", "N", "N", "N", "N", "N", "B", "B", "B", "B", "B", "B", "N", "N", "N", "N", "N", "N", "B", "B", "B", "B", "B", "B", "N", "N", "N", "N", "N", "N", "B", "B", "B", "B", "B", "B", "N", "N", "N", "N", "N", "N", "B", "B", "B", "B", "B", "B", "N", "N", "N", "N", "N", "N", "B", "B", "B", "B", "B", "B", "N", "N", "N", "N", "N", "B", "Ti", "Ti", "Ti", "Ti", "Ge", "Ge", "Ge", "Ge", "Ti", "Ti", "Ti", "Ti", "Ge", "Ti", "Ge", "Ti", "Ti", "Ti", "Ti", "Ti", "Ge", "Ge", "Ge", "Ge", "Ti", "Ti", "Ti", "Ti", "Ge", "Ti", "Ge", "Ti"], "cartesian_positions_angstrom": [[2.554, 7.286, -12.719], [5.093, 5.491, -12.709], [1.27, 2.558, -12.136], [3.826, 2.562, -12.124], [2.541, 4.91, -11.65], [-0.002, 0.206, -11.652], [2.558, 1.053, -10.482], [5.095, 4.059, -10.473], [1.27, 6.393, -9.669], [3.826, 6.391, -9.66], [2.471, 3.661, -9.236], [0.077, 1.451, -9.232], [3.772, 5.05, -8.151], [3.888, 0.071, -8.152], [1.316, 5.101, -8.141], [1.234, 0.022, -8.14], [1.279, 2.558, -8.042], [2.561, 0.058, -7.34], [5.099, 5.062, -7.34], [2.547, 5.142, -7.248], [0.003, 7.643, -7.246], [2.398, 2.553, -7.09], [0.16, 2.561, -7.092], [2.566, 6.418, -6.337], [5.107, 6.364, -6.34], [2.573, 1.282, -6.31], [5.095, 3.832, -6.317], [0.007, 1.271, -6.287], [2.554, 3.846, -6.289], [1.28, 6.388, -5.444], [3.839, 6.388, -5.437], [3.841, 1.277, -5.404], [3.832, 3.832, -5.405], [1.289, 1.264, -5.383], [1.272, 3.845, -5.383], [3.827, 5.111, -4.518], [3.84, 7.662, -4.518], [1.278, 2.552, -4.504], [1.276, 7.658, -4.512], [3.834, 2.554, -4.509], [1.285, 5.116, -4.512], [2.563, -0.001, -3.614], [2.561, 2.553, -3.602], [2.561, 5.114, -3.606], [5.109, -0.003, -3.607], [5.108, 2.556, -3.602], [5.109, 5.113, -3.615], [2.555, 1.278, -2.71], [2.555, 3.832, -2.71], [2.555, 6.387, -2.71], [5.11, 1.278, -2.71], [5.11, 3.832, -2.71], [5.11, 6.387, -2.71], [3.832, 6.387, -1.807], [3.832, 1.278, -1.807], [3.832, 3.832, -1.807], [1.278, 6.387, -1.807], [1.278, 1.278, -1.807], [1.278, 3.832, -1.807], [3.832, 7.665, -0.903], [3.832, 2.555, -0.903], [3.832, 5.11, -0.903], [1.278, 7.665, -0.903], [1.278, 2.555, -0.903], [1.278, 5.11, -0.903], [0.0, 5.11, 0.0], [0.0, 0.0, 0.0], [0.0, 2.555, 0.0], [2.555, 5.11, 0.0], [2.555, 0.0, 0.0], [2.555, 2.555, 0.0], [0.0, 6.387, 0.903], [0.0, 1.278, 0.903], [0.0, 3.832, 0.903], [2.555, 6.387, 0.903], [2.555, 1.278, 0.903], [2.555, 3.832, 0.903], [1.278, 3.832, 1.807], [1.278, 6.387, 1.807], [1.278, 1.278, 1.807], [3.832, 3.832, 1.807], [3.832, 6.387, 1.807], [3.832, 1.278, 1.807], [1.278, 5.11, 2.71], [1.278, 7.665, 2.71], [1.278, 2.555, 2.71], [3.832, 5.11, 2.71], [3.832, 7.665, 2.71], [3.832, 2.555, 2.71], [2.556, 2.555, 3.603], [2.555, 5.113, 3.597], [2.556, 0.003, 3.598], [-0.0, 2.552, 3.603], [0.001, 5.116, 3.594], [0.001, 0.003, 3.598], [2.568, 6.391, 4.503], [5.11, 6.397, 4.509], [2.547, 3.833, 4.507], [2.567, 1.276, 4.512], [5.11, 3.83, 4.509], [0.01, 1.275, 4.526], [3.847, 6.386, 5.39], [1.28, 6.38, 5.373], [3.834, 3.848, 5.382], [1.269, 3.86, 5.392], [1.301, 1.281, 5.405], [3.83, 1.273, 5.416], [3.85, 5.108, 6.287], [1.291, 5.122, 6.295], [3.843, 0.009, 6.335], [1.314, 0.024, 6.322], [3.813, 2.548, 6.339], [1.28, 2.539, 6.346], [2.568, 7.393, 7.066], [2.536, 2.82, 7.07], [2.584, 5.16, 7.178], [5.122, 5.139, 7.223], [5.104, 2.523, 7.288], [0.065, 7.669, 7.316], [2.587, 6.396, 8.091], [0.051, 6.365, 8.102], [2.574, 3.831, 8.13], [5.101, 3.846, 8.139], [5.067, 1.258, 8.16], [3.845, 3.859, 8.859], [1.337, 5.349, 9.392], [3.954, 7.149, 9.51], [0.067, 2.328, 9.845], [2.644, 2.486, 10.112], [1.448, 0.147, 10.582], [3.911, 4.79, 10.708], [1.321, 3.944, 11.855], [3.94, 0.947, 11.874], [0.104, 6.306, 12.286], [2.638, 6.288, 12.325], [1.373, 1.532, 12.869], [3.892, 3.332, 12.899], [3.929, 5.422, 14.454], [3.928, 0.51, 14.424], [1.366, 7.151, 14.461], [1.362, 4.402, 14.417], [1.368, 1.521, 16.057], [3.923, 3.395, 16.067], [0.091, 6.289, 16.629], [2.646, 6.288, 16.626], [1.369, 3.96, 16.967], [3.923, 0.953, 16.97], [3.924, 4.784, 18.423], [1.37, 0.129, 18.421], [2.645, 2.458, 18.763], [0.091, 2.457, 18.761], [3.924, 7.226, 19.322], [1.37, 5.352, 19.327], [3.926, 1.591, 20.927], [3.919, 4.356, 20.982], [1.362, 3.318, 20.928], [1.368, 0.557, 20.981]]}, "structure_relaxed_in_r2scan": {"lattice_angstrom": [[5.11, 0.0, 0.0], [0.0, 7.665, 0.0], [1.33, -0.115, 35.159]], "species": ["Ti", "Ti", "Ti", "Ti", "Ge", "Ge", "Ge", "Ge", "Ti", "Ti", "Ti", "Ti", "N", "N", "N", "N", "N", "B", "B", "B", "B", "B", "B", "N", "N", "N", "N", "N", "N", "B", "B", "B", "B", "B", "B", "N", "N", "N", "N", "N", "N", "B", "B", "B", "B", "B", "B", "N", "N", "N", "N", "N", "N", "B", "B", "B", "B", "B", "B", "N", "N", "N", "N", "N", "N", "B", "B", "B", "B", "B", "B", "N", "N", "N", "N", "N", "N", "B", "B", "B", "B", "B", "B", "N", "N", "N", "N", "N", "N", "B", "B", "B", "B", "B", "B", "N", "N", "N", "N", "N", "N", "B", "B", "B", "B", "B", "B", "N", "N", "N", "N", "N", "N", "B", "B", "B", "B", "B", "B", "N", "N", "N", "N", "N", "B", "Ti", "Ti", "Ti", "Ti", "Ge", "Ge", "Ge", "Ge", "Ti", "Ti", "Ti", "Ti", "Ge", "Ti", "Ge", "Ti", "Ti", "Ti", "Ti", "Ti", "Ge", "Ge", "Ge", "Ge", "Ti", "Ti", "Ti", "Ti", "Ge", "Ti", "Ge", "Ti"], "cartesian_positions_angstrom": [[2.559, 7.274, -12.747], [5.105, 5.498, -12.75], [1.277, 2.553, -12.103], [3.832, 2.553, -12.059], [2.55, 4.92, -11.652], [0.004, 0.186, -11.652], [2.566, 1.009, -10.498], [5.099, 4.098, -10.499], [1.277, 6.385, -9.625], [3.832, 6.385, -9.607], [2.455, 3.645, -9.22], [0.099, 1.461, -9.22], [3.784, 5.026, -8.155], [3.881, 0.079, -8.155], [1.319, 5.086, -8.145], [1.236, 0.019, -8.144], [1.277, 2.552, -8.058], [2.561, 0.052, -7.326], [5.104, 5.056, -7.326], [2.556, 5.139, -7.251], [-0.002, 7.628, -7.251], [2.429, 2.54, -7.1], [0.126, 2.566, -7.1], [2.561, 6.413, -6.351], [5.107, 6.356, -6.345], [2.567, 1.28, -6.317], [5.098, 3.827, -6.316], [0.003, 1.274, -6.297], [2.556, 3.829, -6.293], [1.281, 6.386, -5.458], [3.832, 6.387, -5.453], [3.841, 1.277, -5.41], [3.827, 3.83, -5.406], [1.279, 1.259, -5.394], [1.277, 3.848, -5.394], [3.834, 5.112, -4.522], [3.833, 7.662, -4.522], [1.277, 2.553, -4.51], [1.277, 7.654, -4.516], [3.832, 2.552, -4.5], [1.278, 5.119, -4.517], [2.557, -0.005, -3.617], [2.552, 2.556, -3.606], [2.56, 5.114, -3.618], [5.107, -0.004, -3.617], [5.111, 2.555, -3.607], [5.109, 5.115, -3.617], [2.555, 1.278, -2.71], [2.555, 3.832, -2.71], [2.555, 6.387, -2.71], [5.11, 1.278, -2.71], [5.11, 3.832, -2.71], [5.11, 6.387, -2.71], [3.832, 6.387, -1.807], [3.832, 1.278, -1.807], [3.832, 3.832, -1.807], [1.278, 6.387, -1.807], [1.278, 1.278, -1.807], [1.278, 3.832, -1.807], [3.832, 7.665, -0.903], [3.832, 2.555, -0.903], [3.832, 5.11, -0.903], [1.278, 7.665, -0.903], [1.278, 2.555, -0.903], [1.278, 5.11, -0.903], [0.0, 5.11, 0.0], [0.0, 0.0, 0.0], [0.0, 2.555, 0.0], [2.555, 5.11, 0.0], [2.555, 0.0, 0.0], [2.555, 2.555, 0.0], [0.0, 6.387, 0.903], [0.0, 1.278, 0.903], [0.0, 3.832, 0.903], [2.555, 6.387, 0.903], [2.555, 1.278, 0.903], [2.555, 3.832, 0.903], [1.278, 3.832, 1.807], [1.278, 6.387, 1.807], [1.278, 1.278, 1.807], [3.832, 3.832, 1.807], [3.832, 6.387, 1.807], [3.832, 1.278, 1.807], [1.278, 5.11, 2.71], [1.278, 7.665, 2.71], [1.278, 2.555, 2.71], [3.832, 5.11, 2.71], [3.832, 7.665, 2.71], [3.832, 2.555, 2.71], [2.555, 2.548, 3.611], [2.555, 5.114, 3.609], [2.555, 0.001, 3.611], [-0.0, 2.548, 3.612], [0.0, 5.114, 3.607], [0.001, 0.004, 3.613], [2.551, 6.392, 4.517], [5.112, 6.393, 4.517], [2.554, 3.829, 4.506], [2.558, 1.275, 4.521], [5.105, 3.828, 4.505], [-0.001, 1.276, 4.528], [3.837, 6.381, 5.413], [1.275, 6.386, 5.416], [3.832, 3.826, 5.404], [1.27, 3.837, 5.4], [1.283, 1.28, 5.429], [3.829, 1.27, 5.438], [3.836, 5.092, 6.296], [1.274, 5.1, 6.298], [3.833, -0.004, 6.33], [1.288, 0.023, 6.337], [3.82, 2.548, 6.339], [1.27, 2.554, 6.335], [2.551, 7.526, 7.171], [2.535, 2.666, 7.156], [2.563, 5.14, 7.185], [5.108, 5.142, 7.222], [5.105, 2.528, 7.269], [0.035, 7.671, 7.299], [2.553, 6.361, 8.072], [0.025, 6.373, 8.103], [2.577, 3.8, 8.134], [5.099, 3.851, 8.141], [5.078, 1.277, 8.165], [3.839, 3.917, 8.846], [1.302, 5.354, 9.363], [3.837, 7.129, 9.425], [0.053, 2.315, 9.789], [2.597, 2.379, 9.866], [1.409, 0.135, 10.576], [3.833, 4.766, 10.698], [1.32, 3.908, 11.756], [3.864, 0.942, 11.804], [0.061, 6.292, 12.238], [2.59, 6.273, 12.297], [1.313, 1.536, 12.866], [3.864, 3.295, 12.884], [3.908, 5.399, 14.409], [3.874, 0.494, 14.378], [1.31, 7.129, 14.418], [1.344, 4.364, 14.347], [1.326, 1.485, 16.022], [3.886, 3.38, 16.02], [0.052, 6.268, 16.598], [2.609, 6.266, 16.574], [1.334, 3.93, 16.904], [3.879, 0.938, 16.919], [3.882, 4.771, 18.391], [1.337, 0.1, 18.392], [2.607, 2.438, 18.725], [0.053, 2.435, 18.71], [3.889, 7.217, 19.28], [1.329, 5.315, 19.272], [3.898, 1.587, 20.894], [3.879, 4.339, 20.94], [1.318, 3.287, 20.894], [1.338, 0.534, 20.94]]}}], "notes_on_the_results": {"notes": ["the search could add or remove atoms at the chemical potentials given, as if from a reservoir, and the interface energy includes what that gained; had the two crystals been their only source, with pure elements left over, the same cells would give 3.81 J/m², or less if those elements reacted in turn"]}, "run_times": ["structure search with the learned potential PET-MAD (157 atoms): 1,407 s on 16 vCPUs (AMD EPYC).", "r²SCAN relaxation in our DFT code (157 atoms): 377 s on 16 vCPUs (AMD EPYC).", "r²SCAN single point in our DFT code (157 atoms): 952 s on 16 vCPUs (Intel Xeon)."]}